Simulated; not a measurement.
{"formula": "Tb4GaSbS9", "space_group": "Aea2", "property": "relaxed structure and ground state", "method": {"name": "PBE", "program": "our DFT code", "in_general": "The crystal is relaxed with density functional theory in our DFT code, a plane-wave PAW code, using PBE, a GGA functional, with spin. DFT starts from a learned potential's guess (PET-MAD or PET-OMat) where that lies near the starting structure, and from the starting structure too where the guess goes far. A few collinear magnetic orders are tried wherever a moment survives, and the relaxation keeps the starting symmetry unless such an order lowers it. All this is at 0 K, for perfectly ordered crystals, without zero-point energy, spin–orbit coupling, a Hubbard U or long-range dispersion forces.", "caveats": ["Holding 4f in the core can leave false steps in formation energy against La and Lu, which keep it in the valence. We haven't measured them in PBE. A frozen 4f shell overstates the lanthanides' contraction. In our r²SCAN tests against measured cells, insulators' volumes were typically 2% too large with Pr or Nd and 1 to 2% too small with Dy to Tm, against 0.5% too large with Y, La or Lu.", "Our PAW files hold the 4f electrons of Tb in the core, as those of a trivalent ion, so its 4f moments and levels are left out unless a method treats that shell by name."]}, "notes": ["Tb is calculated as trivalent, with its 4f electrons held in the core, so their moment and levels are left out. Its PAW file is pslibrary's, regenerated by Quantum ESPRESSO 7.5's atomic code with an added f projector that was set by agreement with VASP.", "Holding 4f in the core can leave false steps in formation energy against La and Lu, which keep it in the valence. We haven't measured them in PBE. A frozen 4f shell overstates the lanthanides' contraction. In our r²SCAN tests against measured cells, insulators' volumes were typically 2% too large with Pr or Nd and 1 to 2% too small with Dy to Tm, against 0.5% too large with Y, La or Lu."], "structure": {"cell": {"a": 13.585, "b": 13.923, "c": 14.25}, "sites": [["Tb", "8b", 0.0994, 0.1722, 0], ["Tb", "8b", 0.1044, 0.1091, 0.4543], ["Tb", "8b", 0.1869, 0.1651, 0.7196], ["Tb", "8b", 0.1881, 0.3904, 0.4922], ["Ga", "8b", 0.0904, 0.3941, 0.2281], ["Sb", "8b", 0.113, 0.4179, 0.7657], ["S", "4a", 0, 0, 0.0067], ["S", "4a", 0, 0, 0.635], ["S", "8b", 0.0144, 0.1945, 0.8198], ["S", "8b", 0.0699, 0.2544, 0.576], ["S", "8b", 0.0826, 0.0935, 0.2588], ["S", "8b", 0.0995, 0.4084, 0.939], ["S", "8b", 0.1894, 0.3004, 0.1329], ["S", "8b", 0.1976, 0.4861, 0.3167], ["S", "8b", 0.2445, 0.2322, 0.3876], ["S", "8b", 0.2457, 0.0579, 0.0718]], "relaxed_in": "PBE", "starting_structure": "a measured one from the Crystallography Open Database", "before_relaxation": {"space_group": "Aea2", "cell": {"a": 13.53, "b": 13.85, "c": 14.05}, "sites": [["Tb", "8b", 0.1008, 0.1716, 0], ["Tb", "8b", 0.1036, 0.1113, 0.4472], ["Tb", "8b", 0.1824, 0.1658, 0.7167], ["Tb", "8b", 0.1864, 0.3908, 0.4897], ["Ga", "8b", 0.0919, 0.3949, 0.2266], ["Sb", "8b", 0.1129, 0.4203, 0.7594], ["S", "4a", 0, 0, 0.0079], ["S", "4a", 0, 0, 0.6345], ["S", "8b", 0.0088, 0.1957, 0.8211], ["S", "8b", 0.0681, 0.2531, 0.5738], ["S", "8b", 0.0814, 0.0941, 0.2491], ["S", "8b", 0.0994, 0.4105, 0.9327], ["S", "8b", 0.1901, 0.3014, 0.1312], ["S", "8b", 0.1971, 0.4887, 0.3149], ["S", "8b", 0.2458, 0.2342, 0.3837], ["S", "8b", 0.2489, 0.0573, 0.0688]]}}, "values": {"volume_Å3_per_atom": 22.46, "density_g_per_cm3": 5.5, "formation_energy_eV_per_atom": -1.56, "band_gap_eV": 2.2, "least_direct_gap_eV": 2.26, "magnetic_order_without_4f_moments": "none"}, "measured": ["Measured at an unlisted temperature: a = 13.530 Å, b = 13.850 Å and c = 14.050 Å (Chen et al., Journal of the American Chemical Society, 2011; COD 4105842). The relaxed volume is 2.4% larger. In the measured cell, the relaxed fractional coordinates put every atom within 0.10 Å of its measured place."], "notes_on_the_results": {"notes": ["Relaxed Tb₄GaSbS₉: space group Aea2, 60 atoms in the primitive cell, 22.46 Å³ per atom, 5.50 g/cm³", "Neighbours: Tb1 has 7 S (6 at 2.74 to 2.88 and 1 at 3.40 Å) [2 more S at 3.85 to 3.91 Å]. Tb2 has 7 S (6 at 2.71 to 2.81 and 1 at 3.31 Å) [2 more S at 3.71 to 3.74 Å]. Tb3 has 8 S (6 at 2.73 to 2.87 and 2 at 3.33 to 3.63 Å). Tb4 has 7 S at 2.71 to 2.99 Å [1 more S at 3.87 Å]. Ga has 4 S (1 at 2.29, 2 at 2.31 and 1 at 2.33 Å) [GaS₄ tetrahedron, angles 105 to 113°]. Sb has 4 S (2 at 2.48, 1 at 2.66 and 1 at 2.84 Å) [SbS₄, all to one side, with angles of 80 to 159°]. S1 has 4 Tb (2 at 2.75 and 2 at 2.98 Å). S2 has 2 Ga at 2.33 Å (111° apart) and 4 Tb (2 at 3.31 and 2 at 3.63 Å). S3 has 1 Ga at 2.29 Å and 2 Tb at 2.77 and 2.83 Å. S4 and S9 have 4 Tb at 2.71 to 2.87 Å. S5 has 2 Sb at 2.48 and 2.66 Å and 2 Tb at 2.81 and 3.33 Å. S6 has 1 Sb at 2.48 Å and 4 Tb (3 at 2.79 to 2.99 and 1 at 3.40 Å). S7 has 1 Ga at 2.31 Å and 3 Tb (1 at 2.81, 1 at 2.88 and 1 at 2.89 Å). S8 has 1 Ga at 2.31 Å, 2 Tb at 2.84 and 2.85 Å and 1 Sb at 2.84 Å. S10 has 4 Tb (1 at 2.71, 1 at 2.73 and 2 at 2.74 Å). The shortest Tb–Sb distance is 3.72 Å, Sb–Sb 3.83 Å, Ga–Ga 3.84 Å and Tb–Ga 3.86 Å.", "Formation energy: −1.560 eV per atom, from hcp Tb (space group P6_3/mmc), α-Ga (space group Cmce), rhombohedral Sb (space group R-3m) and orthorhombic S₈ (space group Fddd).", "Magnetism: no moments survive from a start with parallel spins. Tb's 4f moment is left out, since its 4f electrons are held in the core.", "Band gap (PBE): 2.20 eV, indirect, from a point near k = (0.34, 0, 0.05) to the zone-boundary point k = (0, 0, 1). The least direct gap is 2.26 eV, at the zone-boundary point k = (0, 0, 1). Here k is in the reciprocal axes of the conventional cell."]}, "run_times": {"this_calculation": ["The learned potential PET-OMat, first guess at the structure, which DFT may not use (60 atoms): 9 s on 4 vCPUs (AMD EPYC).", "Our DFT code, PBE single point, 2 runs (60 atoms): 35 s (32 k-points) and 57 s (8 k-points, spin-polarised) on 16 vCPUs (AMD EPYC).", "Our DFT code, PBE relaxation (60 atoms, 8 k-points, 10 steps): 4.4 min on 16 vCPUs (Intel Xeon).", "Our DFT code, PBE single point with band energies, 3 runs (60 atoms, 8 k-points): from 2.4 min (bands at 27 k-points) to 3.1 min (bands at 33 k-points) on 16 vCPUs (AMD EPYC), summing to 8.2 min.", "Together these used 3.8 vCPU-hours."]}}